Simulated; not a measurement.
{"formula": "Y4Ir2Au", "space_group": "R-3m", "property": "Bader charges", "method": {"name": "r²SCAN, with Bader's analysis of the density", "program": "our DFT code", "known_error": "In our tests on over 100 crystals, our DFT code's and VASP's mean charges of an element differed by 0.01 e in the median, and by about 0.3 e at most, in perchlorates, where our DFT code's match a calculation with all the electrons."}, "notes": ["Sites are numbered by element in the order of the structure's list, and are given only where an element's atoms differ by 0.05 e or more.", "A Bader charge is not an oxidation state: in a salt it's usually smaller, and in an alloy it also counts how the atoms share the space.", "Our own script averages the atoms' charges, and gives any maximum of the density on a bond between two like atoms of a non-metal or metalloid to those atoms.", "Electrons between the atoms, as in an electride, count as an atom's unless the density has a maximum there.", "The values leave out spin–orbit coupling."], "values": {"mean_charges_e": {"Y": 1.62, "Ir": -2.48, "Au": -1.52}, "charges_of_unlike_sites_e": {"Y1": 1.58, "Y2": 1.66}, "mean_basin_volumes_Å3": {"Y": 16.1, "Ir": 35.9, "Au": 26.6}}, "structure": {"cell": {"a": 4.878, "c": 23.718}, "sites": [["Y", "6c", 0, 0, 0.1283], ["Y", "6c", 0, 0, 0.3787], ["Ir", "6c", 0, 0, 0.2499], ["Au", "3a", 0, 0, 0]], "relaxed_in": "r²SCAN", "starting_structure": "a calculated one from the Alexandria database"}, "ground_state": {"method": "r²SCAN", "program": "our DFT code", "energy_above_hull_meV_per_atom": 34, "magnetic_order": "none"}, "run_times": {"this_property": ["Our DFT code, r²SCAN single point with Bader charges (7 atoms, 500 k-points): 14 s on 4 vCPUs (AMD EPYC)."]}}